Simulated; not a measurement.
{"formula": "Tl2Zr3OF12", "space_group": "R-3m", "property": "phonon spectrum", "method": {"name": "harmonic phonons by finite displacements in r²SCAN", "program": "The DFT code for the forces and phonopy 4.13 for the interpolation, with our own scripts for the force constants and sums", "known_error": "In our tests of r²SCAN on insulators without moments, the highest optical frequency at Γ, without any longitudinal shift, was typically 1.3% from the measured one (91 crystals) and the entropy at 298 K 1.2% (62), with nine in ten within about 6 and 4%, but one soft polar mode was 30% too low."}, "notes": ["The force constants are from frozen waves at 4 distinct wavevectors, on a superlattice that is at least 15 Å across.", "The LO–TO splitting is from Born charges and ε∞ found by perturbation theory with r²SCAN.", "The optical frequencies at Γ are without the shift of the longitudinal modes.", "The sums over the modes are given whether or not the crystal survives to each temperature, and leave out anharmonicity and thermal expansion.", "An instability between the calculated wavevectors could be missed, as could a weak one to a uniform strain.", "The Debye temperature is that of a Debye spectrum with the same mean frequency, and can lie far from the usual one, which rests on the sound waves.", "The dispersion's lines are in the reciprocal axes of the conventional cell, and run from Γ up to the wave that doubles the primitive cell. A point with * is interpolated, which is least sure for the lowest branches, and can make a real mode imaginary. At ζ = 0 the longitudinal modes have their shift for that direction. Only the lowest and the highest modes are listed, and … stands for the rest.", "Wavevectors q are in the reciprocal axes of the conventional cell.", "The vibrations are calculated without spin–orbit coupling, which can shift them with such heavy atoms.", "The remaining notes are on the crystal's structure and ground state.", "The gap of a halide in r²SCAN is typically 25 to 35% too narrow, by our tests."], "values": {"has_imaginary_modes": false, "highest_frequency_cm-1": 679, "optical_frequencies_at_gamma_cm-1": [26, 32, 32, 35, 35, 45, 46, 49, 49, 64, 69, 69, 73, 73, 112, 112, 114, 114, 114, 123, 130, 130, 135, 138, 146, 146, 158, 158, 169, 169, 170, 173, 173, 173, 175, 177, 188, 188, 197, 203, 203, 214, 214, 217, 223, 231, 231, 244, 244, 248, 248, 256, 256, 274, 280, 280, 286, 286, 290, 296, 297, 305, 312, 312, 313, 324, 324, 328, 328, 328, 329, 337, 337, 357, 357, 373, 373, 373, 381, 392, 394, 394, 400, 400, 410, 411, 418, 426, 426, 446, 446, 450, 495, 495, 498, 498, 504, 504, 521, 529, 570, 652, 652, 658, 658], "highest_longitudinal_frequency_at_gamma_cm-1": 673, "frequencies_at_zone_boundary_cm-1": {"q = (1/2, 0, 1/2)": [21, 30, 31, 32, 35, 41, 44, 46, 47, 51, 63, 67, 68, 71, 75, 83, 90, 105, 115, 117, 119, 128, 133, 135, 140, 141, 147, 148, 154, 156, 165, 168, 169, 172, 176, 178, 185, 185, 189, 200, 203, 206, 206, 211, 216, 217, 220, 226, 227, 231, 232, 238, 249, 249, 250, 257, 273, 275, 281, 282, 286, 291, 292, 300, 301, 304, 310, 310, 318, 328, 332, 333, 342, 342, 346, 347, 352, 356, 367, 368, 373, 376, 378, 398, 399, 402, 403, 407, 411, 424, 430, 442, 444, 457, 487, 490, 495, 496, 500, 500, 509, 516, 552, 565, 656, 663, 670, 675], "q = (0, 1/2, 1)": [22, 29, 31, 32, 34, 42, 43, 44, 51, 51, 63, 66, 68, 70, 72, 86, 90, 106, 114, 117, 122, 126, 132, 138, 140, 144, 148, 148, 155, 155, 164, 166, 169, 170, 170, 177, 181, 192, 192, 200, 204, 205, 210, 215, 215, 217, 219, 224, 225, 232, 232, 237, 245, 250, 252, 254, 272, 277, 281, 282, 288, 291, 291, 300, 301, 302, 310, 318, 318, 321, 328, 335, 340, 342, 347, 351, 356, 358, 364, 367, 374, 376, 378, 395, 398, 401, 402, 405, 409, 416, 427, 441, 447, 472, 481, 493, 494, 496, 501, 505, 505, 517, 556, 561, 656, 663, 666, 679], "q = (0, 0, 3/2)": [25, 25, 25, 26, 26, 34, 34, 43, 46, 48, 48, 59, 68, 69, 69, 74, 74, 109, 109, 113, 114, 114, 124, 134, 134, 137, 142, 143, 143, 155, 162, 162, 163, 163, 173, 175, 177, 180, 180, 181, 181, 204, 204, 213, 215, 215, 222, 226, 231, 231, 244, 244, 249, 249, 253, 253, 260, 279, 279, 287, 287, 290, 298, 301, 312, 312, 313, 324, 324, 326, 329, 329, 329, 329, 337, 339, 356, 356, 373, 373, 381, 381, 384, 394, 394, 400, 400, 410, 415, 419, 428, 428, 443, 443, 496, 496, 498, 498, 504, 504, 514, 528, 575, 585, 652, 652, 658, 658]}, "dispersion_cm-1": {"(ζ, 0, 0)": {"ζ = 0": [0, 0, 0, 26, 32, 35, 35, 36, 45, 46, 49, 49, 64, 69, 69, 73, 77, 112, 112, 114, "…", 536, 570, 652, 658, 658, 673], "ζ = 3/4*": [21, 27, 29, 32, 33, 40, 44, 45, 47, 49, 52, 61, 67, 74, 78, "…", 572, 654, 660, 665, 667], "ζ = 3/2": [22, 29, 31, 32, 34, 42, 43, 44, 51, 51, 63, 66, 68, 70, 72, "…", 561, 656, 663, 666, 679]}, "(ζ, ζ, 0)": {"ζ = 0": [0, 0, 0, 26, 32, 35, 35, 36, 45, 46, 49, 49, 64, 69, 69, 73, 77, 112, 112, 114, "…", 536, 570, 652, 658, 658, 673], "ζ = 1/3*": [22, 30, 31, 32, 35, 43, 43, 45, 49, 50, 66, 66, 73, 76, 76, "…", 560, 660, 664, 667, 673], "ζ = 1/2": [22, 29, 31, 32, 34, 42, 43, 44, 51, 51, 63, 66, 68, 70, 72, "…", 561, 656, 663, 666, 679]}, "(0, 0, ζ)": {"ζ = 0": [0, 0, 0, 29, 32, 32, 35, 35, 45, 47, 49, 49, 69, 69, 73, 73, 92, 112, 112, 114, 114, 114, 123, 130, 130, "…", 529, 570, 590, 652, 652, 658, 658], "ζ = 3/4*": [15, 15, 25, 31, 31, 32, 34, 34, 46, 48, 49, 49, 69, 69, 73, 73, 84, 110, 110, 113, 115, 115, 124, "…", 529, 572, 588, 652, 652, 658, 658], "ζ = 3/2": [25, 25, 25, 26, 26, 34, 34, 43, 47, 48, 48, 59, 68, 69, 69, 74, 74, 109, 109, 113, 114, 114, 124, "…", 528, 575, 585, 652, 652, 658, 658]}}, "density_of_states": {"bin_width_cm-1": 40, "percent_of_modes": [5, 9, 6, 9, 10, 10, 6, 10, 9, 7, 5, 3, 6, 2, 1, 0, 4]}, "mean_frequency_cm-1": 270, "mean_frequency_by_element_cm-1": {"Tl": 46, "Zr": 243, "O": 495, "F": 296}, "debye_temperature_of_the_mean_frequency_K": 518, "widest_gap_cm-1": 62, "branch_groups": [{"branches": 104, "range_cm-1": [0, 590], "kinetic_energy_percent": {"F": 68, "Zr": 17, "Tl": 12}}, {"branches": 4, "range_cm-1": [652, 679], "kinetic_energy_percent": {"O": 75, "F": 21}}], "zero_point_energy_meV_per_atom": 50.2, "vibrational_free_energy_meV_per_atom": {"50 K": 50, "100 K": 46, "200 K": 32, "298 K": 9, "600 K": -101, "1000 K": -305}, "vibrational_entropy_J_per_K_mol_atoms": {"50 K": 3.6, "100 K": 8.8, "200 K": 18.7, "298 K": 26.5, "600 K": 42.4, "1000 K": 54.8}, "isochoric_heat_capacity_J_per_K_mol_atoms": {"50 K": 4.9, "100 K": 10.6, "200 K": 17.9, "298 K": 21.1, "600 K": 23.8, "1000 K": 24.5}, "isochoric_specific_heat_at_298_K_J_per_g_K": 0.41, "mean_on_site_force_constant_N_per_m": {"Tl": 34, "Zr": 409, "O": 265, "F": 117}, "rms_displacement_along_one_axis_at_298_K_Å": {"Tl": 0.162, "Zr": 0.072, "O": 0.084, "F": 0.109}, "rms_displacement_along_one_axis_at_0_K_Å": {"Tl": 0.046, "Zr": 0.033, "O": 0.053, "F": 0.063}, "rms_displacement_by_axis_at_298_K_Å": {"Tl": {"c": 0.176, "perpendicular to c": 0.154}, "Zr": {"c": 0.081, "perpendicular to c": 0.067}, "O": {"c": 0.105, "perpendicular to c": 0.071}, "F": {"c": 0.112, "perpendicular to c": 0.108}}}, "structure": {"cell": {"a": 7.742, "c": 29.855}, "sites": [["Tl", "3a", 0, 0, 0], ["Tl", "3b", 0, 0, 0.5], ["Tl", "6c", 0, 0, 0.1387], ["Zr", "18h", 0.1511, 0.8489, 0.2729], ["O", "6c", 0, 0, 0.2878], ["F", "18f", 0.3517, 0, 0], ["F", "18h", 0.1118, 0.8882, 0.5947], ["F", "18h", 0.1435, 0.8565, 0.2062], ["F", "18h", 0.1645, 0.8355, 0.9254]], "relaxed_in": "r²SCAN", "starting_structure": "a measured one from the Crystallography Open Database"}, "ground_state": {"method": "r²SCAN", "program": "dft", "energy_above_hull_meV_per_atom": 0, "magnetic_order": "none"}, "notes_on_the_results": {"notes": ["The zone's boundary is listed only where a wave doubles the cell. The softest mode there has 99% of its kinetic energy on Tl, and moves the atoms mostly along c. Tl moves furthest."]}, "run_times": {"this_property": ["r²SCAN single point (36 atoms, 32 k-points): 22 s on 4 vCPUs (AMD EPYC).", "r²SCAN single point, 105 runs: from 13 s (36 atoms, 32 k-points) to 58 s (72 atoms, 16 k-points) on 16 vCPUs, summing to 52 min.", "r²SCAN DFPT permittivity and Born charges with their ground state (36 atoms, 25 k-points, further k-points of its own for the field's response): 26 s on 16 vCPUs (AMD EPYC).", "phonopy, phonon spectrum and thermal properties from given force constants (36 atoms): 9 s on 4 vCPUs (AMD EPYC).", "phonopy, phonon density of states from given force constants (36 atoms): 4 s on 4 vCPUs (AMD EPYC).", "phonopy, phonon dispersion from given force constants (36 atoms): 2 s on 4 vCPUs (AMD EPYC).", "Together these used 14 vCPU-hours."]}}